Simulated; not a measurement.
{"formula": "Ba4SbAsO", "space_group": "I4mm", "property": "orbital make-up of the electronic states", "method": {"name": "r²SCAN+rVV10, with Löwdin's projections of the states", "program": "our DFT code", "known_error": "In our tests on 61 crystals, our DFT code and VASP agreed within 0.05 eV on a centre and 1 point on a share nine times in ten, but another choice of orbitals often changes a share by 10 to 60% of itself, and typically moves a centre by 0.1 eV, or by 0.3 for an early metal's d and 0.7 for a metal's p."}, "notes": ["Our DFT code projects the states on free atoms' orbitals, made orthogonal by Löwdin's method, and our own script averages over energy, so counts and shares are approximate.", "A shell's centre is the mean energy of the middle 80% of its filled states, over all its element's atoms, and its marks are the means around their 10% and 90% points. Its count includes its share of the bonds, so a formally empty shell has one too.", "What a shell has below the lowest energy that is counted, as in the 2s bands of N, O and F, is left out, so its count can be short.", "Energies are from the valence-band top, and states are counted down to −12 eV, or −17 for Ba 5p, Sb 5s and As 4s. A shell may have gaps between its marks, so its centre is a mean and needn't be a level. Weight in a distant band can pull a mark far out, and the centre too.", "The shares of the highest filled and the lowest empty state are means over any states that are degenerate with them. Those within 0.3 eV can differ, since a flatter band nearby can outweigh that state.", "The rest of the states lies in shells that aren't named, such as most elements' outer s, or in no orbital, as between the atoms. Most metals' empty p shells aren't projected on, so their neighbours' counts and shares take in part of that weight.", "The empty d shell of Ba is projected on for the shares, and not for the counts.", "The d shell of Ba is wide enough to take in part of the neighbours' states, so its weight in the filled states can be too high.", "These states are calculated without spin–orbit coupling, which would split Ba 5p and Sb 5p.", "The remaining notes are on the crystal's structure and ground state.", "Without spin–orbit coupling, a narrow gap in r²SCAN+rVV10 of a compound of Sb, Te, Hg or Tl can be too wide as well as too narrow.", "With spin–orbit coupling a gap in r²SCAN+rVV10 is usually too narrow, so it needn't be nearer the real one than the gap without."], "structure": {"cell": {"a": 5.152, "c": 18.189}, "sites": [["Ba", "2a", 0, 0, 0], ["Ba", "2a", 0, 0, 0.3555], ["Ba", "4b", 0, 0.5, 0.163], ["Sb", "2a", 0, 0, 0.8051], ["As", "2a", 0, 0, 0.5342], ["O", "2a", 0, 0, 0.1422]], "relaxed_in": "r²SCAN+rVV10", "starting_structure": "a calculated one from the Open Quantum Materials Database"}, "values": {"filled_shells": {"Ba 5p": {"electrons_per_atom": 5.9, "centre_eV": -13.28, "lower_mark_eV": -13.8, "upper_mark_eV": -12.6}, "Sb 5s": {"electrons_per_atom": 1.8, "centre_eV": -7.78, "lower_mark_eV": -7.9, "upper_mark_eV": -7.7}, "Sb 5p": {"electrons_per_atom": 4.9, "centre_eV": -0.96, "lower_mark_eV": -1.6, "upper_mark_eV": -0.5}, "As 4s": {"electrons_per_atom": 1.8, "centre_eV": -8.93, "lower_mark_eV": -9.3, "upper_mark_eV": -8.9}, "As 4p": {"electrons_per_atom": 4.8, "centre_eV": -0.94, "lower_mark_eV": -1.5, "upper_mark_eV": -0.5}, "O 2p": {"electrons_per_atom": 5.3, "centre_eV": -2.92, "lower_mark_eV": -3.5, "upper_mark_eV": -2.2}}, "shares_within_0.3_eV_of_the_valence_band_top_percent": {"Sb 5p": 46, "As 4p": 37, "Ba 5d": 12, "the rest": 5}, "shares_within_0.3_eV_of_the_conduction_band_bottom_percent": {"Ba 5d": 91, "Sb 5p": 3, "As 4p": 2, "the rest": 4}, "shares_of_the_highest_filled_state_percent": {"Sb 5p": 52, "As 4p": 43, "the rest": 5}, "shares_of_the_lowest_empty_state_percent": {"Ba 5d": 96, "the rest": 4}}, "ground_state": {"method": "r²SCAN+rVV10", "program": "our DFT code", "energy_above_hull_meV_per_atom": 0, "magnetic_order": "none"}, "notes_on_the_results": {"notes": ["The highest energy at which Ba 5p holds most of the states is −12.31 eV, and the next band begins 3.20 eV above that."]}, "run_times": {"this_property": ["Our DFT code, r²SCAN+rVV10 single point with density of states, 2 runs (7 atoms, 5×5×5 k-mesh, 11×11×11 k-mesh for the density of states): 19 to 26 s each on 16 vCPUs (AMD EPYC).", "Of these, the runs added for the analysis of the shells (methods run: r²SCAN+rVV10) used 5.1 vCPU-minutes.", "Of these, the runs added for the analysis of the band edges (methods run: r²SCAN+rVV10) used 6.9 vCPU-minutes.", "A calculation may also rest on runs that weren't added for it."]}}